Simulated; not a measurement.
{"formula": "Ta4GeB2As", "space_group": "P-6m2", "property": "relaxed structure and formation energy", "method": {"name": "r²SCAN", "program": "dft", "known_error": "On alloys and other crystals with few anions or none in our tests, it missed measured formation enthalpies by 0.05 eV per atom and volumes by 1.5% on average. Its competing phases and elements may have used any of our builds. Put on one zero, their energies agreed within 0.13 meV per atom in nine of ten, but about one magnetic run in fifty ended in another state."}, "notes": ["A learned potential took the relaxation's first steps, and DFT finished it. No distortion of lower symmetry was looked for, except any that an order of spins or orbitals brings, so the crystal may be unstable against one.", "The values with spin–orbit coupling rest on a further run, with no atom moved. All the others leave it out.", "The hull is built from a list of measured and predicted phases of these elements, in the same method. Most of those were relaxed by a learned potential and then loosely by DFT, which in a few left the potential's cell as it was.", "In our tests the cohesive energies of 22 transition metals missed by 0.4 eV per atom on average, and a compound carries its elements' errors in proportion.", "The states at the Fermi level are averaged over about 0.1 eV.", "A label such as Ta1 counts that element's sites, in the structure's order.", "Our list of phases has no other structure of this formula, so none was compared."], "values": {"formation_energy_eV_per_atom": -0.649, "energy_above_hull_meV_per_atom": 41, "cohesive_energy_eV_per_atom": 7.02, "band_gap_eV": 0.0, "states_at_fermi_level_per_eV_per_atom": 0.43, "unenhanced_sommerfeld_coefficient_mJ_per_K2_per_mol_of_atoms": 1.02, "density_g_per_cm3": 12.62, "volume_Å3_per_atom": 14.69, "magnetic_order": "none", "formation_energy_with_spin_orbit_eV_per_atom": -0.652, "band_gap_with_spin_orbit_eV": 0.0, "states_at_fermi_level_with_spin_orbit_per_eV_per_atom": 0.44, "dimensions_of_bonding": 3, "is_polar": false, "nearest_neighbours_Å": {"Ta–B": 2.26, "Ta–As": 2.64, "Ta–Ge": 2.71}, "neighbours": {"Ta1": "3 B at 2.27 Å, 3 As at 2.64 Å and 10 Ta (3 at 3.08, 6 at 3.33 and 1 at 3.62 Å) [TaB₃As₃ octahedron, angles 78 to 94°]", "Ta2": "3 B at 2.26 Å, 3 Ge at 2.71 Å and 9 Ta (3 at 3.08 and 6 at 3.33 Å)", "Ge": "6 Ta at 2.71 Å [trigonal prism]", "B": "6 Ta (3 at 2.26 and 3 at 2.27 Å)", "As": "6 Ta at 2.64 Å"}, "shortest_distances_of_other_pairs_Å": {"Ge–Ge": 3.33}, "lowest_mixture_of_other_formulas": [{"formula": "TaB", "space_group": "Cmcm", "share_of_atoms": 0.472, "formation_energy_eV_per_atom": -0.884, "structure_is_from": "the Materials Project"}, {"formula": "TaAs", "space_group": "I4_1md", "share_of_atoms": 0.25, "formation_energy_eV_per_atom": -0.636, "structure_is_from": "the Materials Project"}, {"formula": "Ta10Ge6B", "space_group": "P-31m", "share_of_atoms": 0.236, "formation_energy_eV_per_atom": -0.477, "structure_is_by_analogy": true}, {"formula": "Ge", "share_of_atoms": 0.042}], "energy_above_that_mixture_meV_per_atom": 41}, "structure": {"cell": {"a": 3.327, "c": 12.257}, "sites": [["Ta", "2g", 0, 0, 0.3525], ["Ta", "2h", "1/3", "2/3", 0.1559], ["Ge", "1a", 0, 0, 0], ["B", "2i", "2/3", "1/3", 0.2532], ["As", "1d", "1/3", "2/3", 0.5]], "relaxed_in": "r²SCAN", "before_relaxation": {"source": "a calculated one from the Open Quantum Materials Database", "space_group": "P-6m2", "cell": {"a": 3.333, "c": 12.386}, "sites": [["Ta", "2g", 0, 0, 0.3523], ["Ta", "2h", "1/3", "2/3", 0.1566], ["Ge", "1a", 0, 0, 0], ["B", "2i", "2/3", "1/3", 0.2534], ["As", "1d", "1/3", "2/3", 0.5]]}}, "notes_on_the_results": {"notes": ["Through its 3 As, Ta1 shares a face with 1 Ta, and corners with 12 Ta (Ta–As–Ta 78 to 137°). That count leaves out Ge and B.", "The formation energy is relative to bcc Ta, diamond Ge, α-rhombohedral B and black As (not its usual form).", "No lower state came from starting with parallel spins."]}, "run_times": {"relaxation_and_ground_state": ["The learned potential PET-MAD, first guess at the structure, which DFT may not use (8 atoms): 13 s on 4 vCPUs (AMD EPYC).", "r²SCAN single point, 5 runs (8 atoms): from 9 s (363 k-points, light settings) to 18 s (900 k-points) on 4 vCPUs (AMD EPYC), summing to 67 s.", "r²SCAN relaxation (8 atoms, 363 k-points, 5 steps): 18 s on 4 vCPUs (AMD EPYC).", "r²SCAN relaxation (8 atoms, 900 k-points, 4 steps): 11 s on 16 vCPUs (AMD EPYC).", "r²SCAN single point with band energies (8 atoms, 576 k-points, bands at 184 k-points): 30 s on 4 vCPUs (AMD EPYC).", "r²SCAN single point with density of states (8 atoms, 243 k-points, 1,944-point k-mesh for the density of states): 19 s on 4 vCPUs (AMD EPYC).", "r²SCAN+SOC single point with density of states (8 atoms, 243 k-points, 1,944-point k-mesh for the density of states): 19 s on 16 vCPUs (AMD EPYC).", "Together these used 18 vCPU-minutes."]}}